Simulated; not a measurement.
{"formula": "YbGa4Ge2", "space_group": "I4cm", "property": "relaxed structure and formation energy", "method": {"name": "r²SCAN", "program": "dft", "known_error": "On alloys and other crystals with few anions or none in our tests, it missed measured formation enthalpies by 0.05 eV per atom and volumes by 1.5% on average. Its competing phases and elements may have used any of our builds. Put on one zero, their energies agreed within 0.13 meV per atom in nine of ten, but about one magnetic run in fifty ended in another state."}, "notes": ["The values with spin–orbit coupling rest on a further run, with no atom moved. All the others leave it out.", "The hull is built from a list of measured and predicted phases of these elements, in the same method. Most of those were relaxed by a learned potential and then loosely by DFT, which in a few left the potential's cell as it was.", "The states at the Fermi level are averaged over about 0.1 eV.", "A label such as Ga1 counts that element's sites, in the structure's order.", "The formation energy is relative to fcc Yb, α-Ga and diamond Ge.", "Our list of phases has no other structure of this formula, so none was compared.", "r²SCAN binds trivalent Yb too weakly, by about 0.6 eV for each Yb atom beyond its usual error, and divalent YbCl₂ by 0.4, in our tests against measurement. It also puts Yb's filled 4f levels too high, which narrows the gap of a compound of divalent Yb or closes it."], "caution": "Some of these results are doubtful; see the notes after them.", "structure": {"cell": {"a": 6.067, "c": 15.02}, "sites": [["Yb", "4b", 0.5, 0, 0], ["Ga", "4a", 0, 0, 0.0808], ["Ga", "4a", 0, 0, 0.413], ["Ga", "8c", 0.3287, 0.8287, 0.1673], ["Ge", "8c", 0.1584, 0.6584, 0.8304]], "relaxed_in": "r²SCAN", "before_relaxation": {"source": "a calculated one from the Materials Project", "space_group": "I4cm", "cell": {"a": 6.11, "c": 15.102}, "sites": [["Yb", "4b", 0.5, 0, 0], ["Ga", "4a", 0, 0, 0.0749], ["Ga", "4a", 0, 0, 0.4099], ["Ga", "8c", 0.2114, 0.7114, 0.1702], ["Ge", "8c", 0.1591, 0.6591, 0.8223]]}}, "values": {"formation_energy_eV_per_atom": -0.219, "energy_above_hull_meV_per_atom": 91, "cohesive_energy_eV_per_atom": 3.24, "band_gap_eV": 0.0, "states_at_fermi_level_per_eV_per_atom": 0.39, "unenhanced_sommerfeld_coefficient_mJ_per_K2_per_mol_of_atoms": 0.93, "density_g_per_cm3": 7.18, "volume_Å3_per_atom": 19.74, "magnetic_order": "none", "formation_energy_with_spin_orbit_eV_per_atom": -0.218, "band_gap_with_spin_orbit_eV": 0.0, "states_at_fermi_level_with_spin_orbit_per_eV_per_atom": 0.46, "dimensions_of_bonding": 3, "is_polar": true, "nearest_neighbours_Å": {"Ga–Ge": 2.45, "Ga–Ga": 2.52, "Yb–Ge": 2.89}, "neighbours": {"Yb": "2 Ge at 2.89 Å and 10 Ga (2 at 2.91, 4 at 3.27 and 4 at 3.30 Å)", "Ga1": "5 Ga (1 at 2.52 and 4 at 2.60 Å) and 4 Yb at 3.27 Å", "Ga2": "1 Ga at 2.52 Å, 4 Ge at 2.60 Å and 4 Yb at 3.30 Å", "Ga3": "1 Ge at 2.45 Å, 7 Ga (2 at 2.60, 1 at 2.94 and 4 at 3.18 Å) and 1 Yb at 2.91 Å", "Ge": "3 Ga (1 at 2.45 and 2 at 2.60 Å), 1 Ge at 2.72 Å and 1 Yb at 2.89 Å"}, "lowest_mixture_of_other_formulas": [{"formula": "YbGa6", "space_group": "P2/c", "share_of_atoms": 0.5, "formation_energy_eV_per_atom": -0.313, "structure_is_by_analogy": true}, {"formula": "YbGa2Ge3", "space_group": "Cmc2_1", "share_of_atoms": 0.429, "formation_energy_eV_per_atom": -0.358, "structure_is_from": "the Materials Project"}, {"formula": "Ge", "share_of_atoms": 0.071}], "energy_above_that_mixture_meV_per_atom": 91}, "notes_on_the_results": {"notes": ["DFT reaches this structure both by itself and after a learned potential has taken the relaxation's first steps. No distortion of lower symmetry was looked for, except any that an order of spins or orbitals brings, so the crystal may be unstable against one.", "The crystal's relaxation moved far from the starting structure.", "No lower state came from starting with parallel or opposed spins."]}, "run_times": {"relaxation_and_ground_state": ["r²SCAN single point, 7 runs (14 atoms): from 14 s (128 k-points, light settings) to 35 s (392 k-points) on 4 vCPUs (AMD EPYC), summing to 2.5 min.", "r²SCAN single point, 5 runs (spin-polarised, light settings): from 12 s (14 atoms, 147 k-points) to 26 s (28 atoms, 64 k-points) on 16 vCPUs (AMD EPYC), summing to 95 s.", "r²SCAN relaxation, 2 runs (14 atoms, 147 k-points, 10 steps): 24 to 30 s each on 16 vCPUs (AMD EPYC).", "r²SCAN relaxation (14 atoms, 75 k-points, 8 steps): 30 s on 4 vCPUs (AMD EPYC).", "r²SCAN single point with band energies (14 atoms, 200 k-points, bands at 99 k-points): 19 s on 16 vCPUs (AMD EPYC).", "r²SCAN single point with density of states (14 atoms, 75 k-points, 600-point k-mesh for the density of states): 17 s on 16 vCPUs (AMD EPYC).", "r²SCAN+SOC single point with density of states (14 atoms, 75 k-points, 600-point k-mesh for the density of states): 44 s on 16 vCPUs (AMD EPYC).", "Together these used 73 vCPU-minutes."]}}